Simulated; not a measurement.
{"formula": "La6CoRuIn2", "space_group": "Fm-3m", "property": "Mössbauer parameters", "of": {"nucleus": "99Ru"}, "method": {"name": "r²SCAN", "program": "dft", "known_error": "In our tests its isomer shifts missed 11 measured ones by 0.06 mm/s on average, of a range of 1.9."}, "notes": ["The parameters are for atoms at rest. Velocities are for the γ ray of 89.4 keV.", "The isomer shift is against Ru metal, from the density at the nucleus by a straight line that is fitted to the measured shifts of 11 sites. Four of those are complex ions, which we calculated in salts of our own choice.", "The remaining notes are on the crystal's structure and ground state.", "r²SCAN puts the magnetic metals Cr, Fe and Co too low in energy beside many of their compounds, so one that has been made can seem unstable, most of all where that element is among its competing phases."], "structure": {"cell": {"a": 10.755}, "sites": [["La", "24e", 0.2468, 0, 0], ["Co", "4a", 0, 0, 0], ["Ru", "4b", 0.5, 0.5, 0.5], ["In", "8c", 0.25, 0.25, 0.25]], "relaxed_in": "r²SCAN", "starting_structure": "a calculated one from the Alexandria database"}, "values": {"sites": {"Ru": {"isomer_shift_mm_per_s": 0.1, "quadrupole_coupling_mm_per_s": 0}}}, "ground_state": {"method": "r²SCAN", "program": "dft", "energy_above_hull_meV_per_atom": 59, "magnetic_order": "none"}, "notes_on_the_results": {"notes": ["By Löwdin's projections, Ru's d orbitals hold 7.55 electrons. These counts move charge from anions to cations, so they compare only between sites with like neighbours, and to about 0.03 electron."]}, "run_times": {"this_property": ["r²SCAN single point with electric field gradients (10 atoms, 11×11×11 k-mesh): 14 s on 16 vCPUs (AMD EPYC).", "r²SCAN single point with electric field gradients (10 atoms, 9×9×9 k-mesh): 24 s on 4 vCPUs (AMD EPYC).", "r²SCAN single point (10 atoms, 7×7×7 k-mesh): 32 s on 4 vCPUs (AMD EPYC).", "Together these used 7.5 vCPU-minutes."]}}